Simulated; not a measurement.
{"formula": "Sc6In2C", "space_group": "Fm-3m", "property": "magnetic moments under pressure", "method": {"name": "r²SCAN, from cells of slightly less and more volume with the shape and atoms relaxed, at 0 K", "program": "dft", "known_error": "In our tests of r²SCAN on three strongly magnetic metals, the net moment's fall with pressure was within 12% of the measured one in two of them, but three times too small in YFe₂, and in 29 crystals whose d ln m/d ln V was 1 or more, another meta-GGA found no magnetic order in half, and typically differed by a factor of two in the rest."}, "caution": "The crystal's structure or ground state is in some doubt; see the notes after the results.", "values": {"log_moment_slope_with_log_volume": 1.44, "hydrostatic_bulk_modulus_GPa": 76.2}, "structure": {"cell": {"a": 9.085}, "sites": [["Sc", "24e", 0.2448, 0, 0], ["In", "8c", 0.25, 0.25, 0.25], ["C", "4a", 0, 0, 0]], "relaxed_in": "r²SCAN", "starting_structure": "a calculated one from the Alexandria database"}, "ground_state": {"method": "r²SCAN", "program": "dft", "energy_above_hull_meV_per_atom": 13, "magnetic_order": "ferromagnetic"}, "notes_on_the_results": {"notes": ["With 2% less and more volume (steps of 0.02 in ln V), and the shape and atoms relaxed, in the same magnetic order, the pressure changes by +1.59 and −1.46 GPa, which is a bulk modulus of 76.2 GPa.", "The integral of the spin density's size, which is 0.18 μB per atom, changes by −2.96% when squeezed and by +2.80% when stretched, so d ln m/d ln V is 1.44. The net moment changes by −0.037 and +0.034 μB per formula unit.", "The remaining notes are on the crystal's structure and ground state.", "DFT often gives a metal weak moments that the real one lacks, so this one's may not be real."]}, "run_times": {"this_property": ["r²SCAN relaxation in a fixed cell, 3 runs (9 atoms, 8×8×8 k-mesh, spin-polarised, 3 steps): 13 to 15 s each on 16 vCPUs (AMD EPYC), summing to 42 s."]}}